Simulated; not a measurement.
{"step": "CH3CNCH2* → CH3C* + CH2N*", "face": "θ-CuAl₂(101)", "about": "Part of a network of reactions for the thermal atomic layer deposition of CuAl2 on itself. The slab was cut from the crystal at rev-vdW-DF2's lattice (a = 6.044, c = 4.870 Å), and is 6.3 Å thick, with its lowest 42% of atoms held and Al and Cu outermost. In rev-vdW-DF2 its surface energy is 20% above that of the lowest face that was tried, (001), at chemical potentials midway between those of the film's equilibria with its two neighbouring solids. In rev-vdW-DF2's tests of this slab with Cl, CO and an adatom, a finer k-mesh than the energies' moved an energy of adsorption by up to 0.03 eV (2.5%), a wider cell (where the site was the same) by 0.01 eV (1.1%), and more held layers by 0.11 eV (10.4%), where the percentages are of those energies' mean size. By rev-vdW-DF2's static energies this ending would take up more Al even at the film's Al-poor limit, so a lone fragment here binds to a face that would probably be partly covered. The film is taken to be this form of the crystal, though it may grow in another, or be amorphous.", "method": "Plane-wave PAW DFT in our DFT code. rev-vdW-DF2 made the structures and vibrations, from starts that learned potentials proposed, and r²SCAN+rVV10, optB88-vdW and RPBE are single points on those structures. optB88-vdW is close kin to rev-vdW-DF2, so their agreement shows little, and RPBE has no dispersion, so it binds large fragments too weakly. A star marks what is adsorbed. Each fragment is alone in its cell on a clean face, where a film that grows is crowded and rough. Energies are electronic, with no zero-point energy unless they say so. The slab is Al48Cu24, with its lowest 30 atoms held, in a cell of 1.41 nm² by 22.5 Å, with a dipole correction. Its k-mesh is 2×2 shifted for structures and 3×3 shifted for energies, which are extrapolated from a Gaussian smearing of 0.2 eV. Each energy had a search for lower electronic states. rev-vdW-DF2's also tested for a magnet, and the other methods have spin only where it found one. Wavenumbers are with the slab held still, so by the reduced mass the stretch of a bond to one of its atoms is too low, by up to about half where that atom is much the lighter. Reactants and products are each at their lowest found, and apart, from runs that aren't among those timed here. Atoms count as bonded within 1.22 times the sum of their covalent radii plus 0.1 Å, and hollows of different stacking aren't told apart.", "search": "The learned potential PET-MAD began 18 scans and 40 guesses with the bonds half made, and refined the lowest, which it also tried at 24 other places. Another learned potential climbed from 32 copies of the lowest tops. DFT tried 3 of the lowest paths, and a lower one may exist. Moves between sites and conformers are taken to be faster than the step. One calculator jumped between all these structures, which is the likely cause of any warning on its trajectory's energy.", "known_errors": ["Against 15 barriers of small molecules on Ru, Rh, Ir and NiAl, derived from measurements (three are those of functionals that match molecular beams, one of them RPBE), the mean absolute error was 0.41 eV (46% of the mean size) in rev-vdW-DF2, 0.50 (55%) in r²SCAN+rVV10, 0.35 (39%) in optB88-vdW and 0.16 (18%) in RPBE. On average rev-vdW-DF2 put the 7 from the gas 0.56 eV (77%) too low, the 5 splittings on the surface 0.29 eV (31%) too low and the 3 recombinations 0.28 eV (22%) too high. In rev-vdW-DF2, 29 differences between them of over 0.2 eV (0.87 on average) were 58% off, and 86% had the right sign. So rev-vdW-DF2 missed our pass mark (0.2 eV and 25%, with differences under 50% off and 85% right in sign). RPBE met it. Trends between faces are barely tested. No measured case had a halogen, a precursor or a large ligand, or was on Mo or a silicide.", "A random 162 steps were searched again on PET-MAD alone, about three times as hard and from another seed. In rev-vdW-DF2 its top was over 0.1 eV lower (about 14% of a typical barrier) in 24, and that much higher in 11. Only 10 of the lower ones were converged saddles that lead to the products, and those were at most 0.5 eV lower.", "As a test of the program alone, VASP made r²SCAN+rVV10 single points on the same structures for 1099 steps of smaller fragments without spin. Its barriers differed from our DFT code's by a mean 0.004 eV (0.6% of their mean size), and by at most 0.03."], "outcome": "The top is a saddle that was converged on DFT's forces, with a negative curvature along its mode. DFT relaxations from its two sides gave the structures before and after it. Those could stop at 0.05 eV/Å, so either may be a shelf and no true minimum.", "top_above_the_reactants_eV": {"rev-vdW-DF2": 1.37, "r²SCAN+rVV10": 1.46, "optB88-vdW": 1.32, "RPBE": 1.59, "range": "0.27 eV, 19% of their mean size (0.14 eV without RPBE)"}, "reaction_energy_eV": {"rev-vdW-DF2": 0.29, "r²SCAN+rVV10": 0.34, "optB88-vdW": 0.17, "RPBE": 0.51, "range": "0.34 eV, 104% of their mean size (0.17 eV without RPBE)", "signs": "agree"}, "rates": {"about": "By transition-state theory, at kT/h over the highest in free energy of the top and the two sides, with no tunnelling, diffusion or count of equivalent paths. Where two fragments meet, a constant is per site, and is to be multiplied by both coverages. The adsorbate's atoms vibrate harmonically on a rigid slab, with imaginary modes and those under 50 cm⁻¹ raised to that, which understates the entropy of what is loosely bound.", "°C": [200, 300, 400], "forward": {"rev-vdW-DF2_zero_point_change_to_the_top_eV": -0.1, "rev-vdW-DF2_prefactor_over_the_top_at_300_°C_per_s": "6.3e+12", "log10_rate_constant_per_s": {"rev-vdW-DF2": [-0.8, 1.6, 3.4], "r²SCAN+rVV10": [-1.8, 0.8, 2.7], "optB88-vdW": [-0.3, 2.1, 3.7], "RPBE": [-3.2, -0.4, 1.7], "range": [2.9, 2.5, 2.0], "range_without_RPBE": [1.5, 1.3, 1.0]}}, "backward": {"rev-vdW-DF2_zero_point_change_to_the_top_eV": -0.03, "rev-vdW-DF2_prefactor_over_the_top_at_300_°C_per_s": "6.3e+12", "log10_rate_constant_per_s": {"rev-vdW-DF2": [1.6, 3.6, 5.0], "r²SCAN+rVV10": [1.2, 3.3, 4.7], "optB88-vdW": [0.9, 3.0, 4.5], "RPBE": [1.5, 3.5, 4.9], "range": [0.7, 0.6, 0.5], "range_without_RPBE": [0.7, 0.6, 0.5]}}}, "in_rev-vdW-DF2": {"apart": {"CH3CNCH2*": "C to 1 Al; N to 1 Al and 1 Cu; C to 1 Al and 1 Cu", "CH2N*": "C to 1 Al; N to 3 Al", "CH3C*": "C to 2 Al and 1 Cu"}, "along_the_path": {"before": {"eV_against_the_top_on_the_structures_mesh": -0.81, "parting_N4–C5_Å": 1.48, "bonded": "C to 1 Al; N to 2 Al; C to 2 Al and 1 Cu"}, "top": {"eV_against_the_top_on_the_structures_mesh": 0.0, "parting_N4–C5_Å": 2.1, "bonded": "C to 1 Al; N to 3 Al; C to 2 Al and 1 Cu"}, "after": {"eV_against_the_top_on_the_structures_mesh": -1.54, "parting_N4–C5_Å": 3.45, "bonded": "C to 1 Al; N to 3 Al; C to 2 Al and 1 Cu"}}, "at_the_top": {"bonds_to_the_slab_Å": {"C1–Al(s)": [2.08], "N4–Al(s)": [1.92, 2.08, 2.17], "C5–Al(s)": [1.93, 2.48], "C5–Cu(s)": [1.94]}, "own_bonds_Å": {"C1–H2": 1.1, "C1–H3": 1.11, "C1–N4": 1.46, "C5–C6": 1.49, "C6–H7": 1.1, "C6–H8": 1.11, "C6–H9": 1.1}, "bader_charge_e": -2.82, "bader_charges_e": {"C1": -0.3, "H2": 0.02, "H3": -0.01, "N4": -1.68, "C5": -0.93, "C6": 0.02, "H7": 0.01, "H8": 0.05, "H9": -0.0}, "work_function_eV": {"clean": 4.6, "with_it": 4.18}, "d_band_centre_of_the_bonded_atoms_when_clean_eV": -3.3, "largest_move_of_a_slab_atom_Å": 0.71, "wavenumbers_cm-1": "188i 148 170 189 235 275 303 379 435 482 507 597 880 908 1021 1090 1109 1119 1321 1387 1397 1426 2830 2886 2936 2943 2952", "structure_Å": "C1 0.00 0.00 1.03; H2 -0.42 0.48 1.93; H3 0.62 -0.85 1.38; N4 -1.03 -0.42 0.08; C5 -2.78 -1.12 1.00; C6 -2.72 -0.73 2.44; H7 -1.77 -0.97 2.94; H8 -3.50 -1.33 2.94; H9 -2.97 0.33 2.63; Al(s) 0.81 1.59 -0.05; Al(s) -0.15 -0.82 -1.76; Al(s) -2.36 0.88 -0.40; Al(s) -1.78 -2.45 0.03; Cu(s) -4.21 -0.84 -0.28"}}, "notes_on_the_results": {"doubts": ["The minimum just after the top lies 0.33 eV below the products apart, so the way back from there is that much higher."]}, "run_times": ["a search for a fragment's poses with the learned potential PET-MAD (81 atoms): 558 s on 16 vCPUs (AMD EPYC).", "a search for a step's saddles with the learned potential PET-MAD (81 atoms): 1,125 s on 16 vCPUs (AMD EPYC).", "rev-vdW-DF2 search for a saddle and its ends in our DFT code, with the learned potential PET-MAD choosing the steps, 2 runs (81 atoms): 362 to 440 s each on 16 vCPUs (AMD EPYC).", "rev-vdW-DF2 relaxation of a slab in our DFT code (72 atoms): 53 s on 16 vCPUs (Intel Xeon).", "rev-vdW-DF2 single point on a slab in our DFT code, with a search for lower electronic states, 3 runs (72 to 81 atoms): 18 to 623 s each on 16 vCPUs (AMD EPYC, Intel Xeon).", "r²SCAN+rVV10 single point on a slab in our DFT code, with a search for lower electronic states, 2 runs (72 to 81 atoms): 143 to 152 s each on 16 vCPUs (AMD EPYC, Intel Xeon).", "optB88-vdW single point on a slab in our DFT code, with a search for lower electronic states, 2 runs (72 to 81 atoms): 28 to 35 s each on 16 vCPUs (AMD EPYC).", "RPBE single point on a slab in our DFT code, with a search for lower electronic states, 2 runs (72 to 81 atoms): 21 to 105 s each on 16 vCPUs (AMD EPYC, Intel Xeon).", "searches for saddles and their ends with a learned potential, and not DFT (81 atoms): 19 s on one shared H100.", "rev-vdW-DF2 force constants of an adsorbate by finite differences in our DFT code, 2 runs (81 atoms): 432 to 690 s each on 16 vCPUs (AMD EPYC, Intel Xeon)."]}